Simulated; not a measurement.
{"formula": "K3WF8", "space_group": "Cmc2_1", "property": "magnetic ground state among collinear orders", "method": {"name": "r²SCAN+U (U = 3 eV on W)", "program": "dft", "known_error": "On oxides and halides with a U in our tests, it told rightly whether a magnet has a net moment or is an antiferromagnet in 158 of 184, missed measured ordered moments by 0.3 μB on average, and gave an order to 10 of 11 that really have none. Its competing phases and elements may have used any of our builds. Put on one zero, their energies agreed within 0.13 meV per atom in nine of ten, but about one magnetic run in fifty ended in another state."}, "notes": ["The moments are spins alone, and a site's is that within a sphere whose radius is about 0.4 of its atom's shortest bond. That holds only a third to three quarters of a 4d or 5d ion's spin.", "The values with spin–orbit coupling rest on a further run, with no atom moved and the spins started along c. All the others leave it out.", "This is the lowest state found from eight collinear starts.", "The gap in r²SCAN+U may be too narrow, but a U on Mo or W can also open a gap in a crystal that is really a metal.", "The magnetic orders were compared without spin–orbit coupling, which is strong on W, and can change which is lowest.", "A U can give moments to a compound with one d electron that really has none, as it does the metal SrVO₃, and VO₂, whose ions really pair.", "With a U, an order of the d orbitals can distort a crystal far more than it really does."], "caution": "Some of these results are doubtful; see the notes after them.", "structure": {"cell": {"a": 8.268, "b": 14.215, "c": 6.233}, "sites": [["K", "4a", 0, 0.1548, 0], ["K", "8b", 0.2285, 0.0769, 0.497], ["W", "4a", 0, 0.3356, 0.5053], ["F", "4a", 0, 0.0002, 0.2399], ["F", "4a", 0, 0.2014, 0.4254], ["F", "4a", 0, 0.3383, 0.1923], ["F", "4a", 0, 0.4423, 0.7031], ["F", "8b", 0.1515, 0.2807, 0.7097], ["F", "8b", 0.2011, 0.3981, 0.4204]], "relaxed_in": "r²SCAN+U (U = 3 eV on W)", "starting_structure": "a guess, made by putting other elements into another crystal's structure, and relaxing or resizing it with learned potentials"}, "values": {"magnetic_order": "ferromagnetic", "kind_of_order_is_decided_in_this_method": false, "net_moment_μB_per_formula_unit": 1.0, "magnetisation_T": 0.064, "site_moments_μB": {"W": 0.48}, "with_spin_orbit": {"sizes_of_spin_moments_μB": {"W": 0.48}, "net_spin_moment_μB_per_formula_unit": 0.99}, "without_it_on_the_same_k_points": {"sizes_of_spin_moments_μB": {"W": 0.48}, "net_spin_moment_μB_per_formula_unit": 1.0}}, "ground_state": {"method": "r²SCAN+U", "program": "dft", "energy_above_hull_meV_per_atom": 0}, "notes_on_the_results": {"notes": ["The lowest orders that were compared lie within 1 meV per magnetic atom of each other, so in this method the crystal would order only below about 10 K, if at all, unless other pairs of spins couple more strongly.", "The crystal's relaxation began in space group P6_3mc with 24 atoms in the primitive cell, and didn't keep that symmetry.", "The magnetic order is undecided, since the lowest states are too close to rank with confidence. One of them has opposed spins and no net moment, and the values are for another.", "The electrons with a U may settle in several states, and this is the lowest that a search found in this cell. The orbitals with a U have less symmetry than the starting structure, and the atoms were free to follow. A run that starts from free atoms' orbitals, with high parallel spins, ends instead in a metal. That lies 39 meV per atom above the lowest state that a search of the orbitals finds, with both on a starting guess that a learned potential had relaxed and DFT hadn't."]}}